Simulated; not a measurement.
{"material": "AgNbO₃/Ba₀.₅Ca₀.₅TiO₃ on SrTiO₃(001)", "family": "junctions of perovskite oxides", "design": {"substrate": "SrTiO3", "face": "001", "first": "AgNbO3", "second": "Ba0.5Ca0.5TiO3"}, "junction": "AgNbO₃/Ba₀.₅Ca₀.₅TiO₃ on SrTiO₃(001)", "structure": "perovskite", "substrate": "SrTiO₃", "face": "(001)", "method": {"program": "dft", "version": "0.2.0 for most permittivities and relaxations of superlattices", "settings": "PAW at 520 eV. Each layer is relaxed in r²SCAN as a strained bulk crystal. Its band edges are those of a dielectric-dependent hybrid, which is PBE0 with its share of exact exchange set once to the inverse of the layer's electronic permittivity in r²SCAN. r²SCAN adds the shifts from a finer k-mesh and from spin–orbit coupling. The potentials at the atoms of an r²SCAN superlattice line up the two layers, whose middles are held while the interfaces relax, and the barriers are the mean of its two interfaces'."}, "check_against_measurements": {"summary": "The barrier for holes was compared with five measured junctions (Schafranek et al., 2011; Treske et al., 2015; Baniecki et al., 2017; Kim et al., 2019; Hoffmann et al., 2026), which are too few for a verdict. Two of the five are photoemission values that their authors think 0.3 and 0.4 eV too small, and two more junctions were left out since laboratories disagree. Its mean error was 0.58 eV in a value, more than the measured values' mean size of 0.34 eV, and 0.43 eV in a change between two junctions, which beats predicting no change (0.73 eV) only through one of the five. Two barriers calculated as 1.1 eV were measured as 0.16 and 0.30 eV, and one calculated as −0.54 eV as 0.15 eV. HSE06, which hadn't been chosen beforehand, did better on the same five, with 0.37 eV in a value and 0.16 eV in a change. The barrier for electrons did worse than predicting no change, with a mean error of 1.2 eV on six junctions, whose values were derived from valence offsets and gaps, or from tunnelling fits that their authors call underestimates (Kim et al., 2017 and 2019; Cho et al., 2021). Alloys and the gaps are unchecked.", "properties": {"barrier for holes": {"bar": "missed, with too few cases, an error in a change of 0.43 eV, against a bar of 0.35 and 0.73 for predicting no change, and an error in a value of 0.58 eV, against a bar of 0.17", "least_change_taken_as_resolved": "0.75 eV"}}, "failed": {"barrier for electrons": "an error in a change of 0.83 eV, against a bar of 0.13 and 0.27 for predicting no change"}}, "warnings": "An alloy is one small ordered cell, the interfaces are undoped, and the atoms don't vibrate. Whether a layer could be grown, or would relax its strain, separate or take another structure, is untested. Each bulk layer keeps a centre of inversion, so a ferroelectric is calculated unpolarised. The superlattice's free planes can polarise. In five junctions with a titanate, barring their moves in the plane changed the r²SCAN line-up by up to 0.05 eV. Relaxed in the DFT code's r²SCAN, eleven alloys' lattice constants lay from 0.1% below to 0.8% above the interpolated ones, so an alloy's strains can be out by that much. Two B cations in equal amounts are in rock-salt order, whose gap may be far from a random alloy's. The layers share an AO plane at one interface and a BO₂ plane at the other, and the barriers are the mean of the two. Those planes leave no charge even where the cations' valences differ, so any electron gas is left out.", "definitions": "The barrier for electrons is the second layer's conduction edge less the first's, and that for holes is the first's valence edge less the second's. Of the four methods, the last is the result, and the only one that the check against measurements speaks of. The substrate only sets the lattice in the plane. Strain is positive under tension, against a lattice that in an alloy is interpolated linearly between calculated ones.", "barriers_from_the_first_layer_into_the_second_eV": {"r²SCAN": {"electrons": 0.372, "holes": 0.468}, "HSE06": {"electrons": 0.561, "holes": 0.341}, "dielectric-dependent hybrid": {"electrons": 0.567, "holes": 0.589}, "that hybrid with spin–orbit coupling": {"electrons": 0.561, "holes": 0.651}}, "calculated_alignment": "straddling (type I)", "layers": [{"material": "AgNbO₃", "is_an_ordered_model_of_an_alloy": false, "strains_along_the_cell_vectors_in_the_plane_percent": [-0.56, -0.56], "principal_strains_in_the_plane_percent": [-0.56, -0.56], "strain_along_the_growth_percent": 0.52, "mean_bonds_A": {"Nb–O": 1.991}, "mean_B_O_B_angles_degrees": {"in the plane": 158.2, "across the plane": 163.7}, "electronic_permittivity_r2scan": 7.23, "share_of_exact_exchange": 0.138, "orbitals_of_the_edges_r2scan": {"valence": {"O 2p": 0.424, "Ag 4d": 0.575}, "conduction": {"Nb 4d": 0.999}}, "gap_eV": {"r²SCAN": 1.462, "HSE06": 2.469, "dielectric-dependent hybrid": 2.24, "that hybrid with spin–orbit coupling": 2.178}, "structure_before_relaxing_A": {"symbols": ["O", "O", "O", "O", "O", "O", "O", "O", "O", "O", "O", "O", "Nb", "Nb", "Nb", "Nb", "Ag", "Ag", "Ag", "Ag"], "cell": [[5.524, 0.0, 0.0], [0.0, 5.524, 0.0], [0.0, 0.0, 7.882423]], "positions": [[1.2429, 1.5191, -0.197059], [4.0049, 1.2429, 0.197059], [1.5191, 4.2811, -0.197059], [4.2811, 4.0049, 0.197059], [0.276202, 0.0, 1.970606], [2.485798, 2.762, 1.970606], [1.2429, 1.5191, 4.138271], [4.0049, 1.2429, 3.744152], [1.5191, 4.2811, 4.138271], [4.2811, 4.0049, 3.744152], [-0.276202, 0.0, 5.911817], [3.038202, 2.762, 5.911817], [0.0, 0.0, 0.0], [2.762, 2.762, 0.0], [0.0, 0.0, 3.941211], [2.762, 2.762, 3.941211], [2.762, 0.0, 1.970606], [0.0, 2.762, 1.970606], [2.762, 0.0, 5.911817], [0.0, 2.762, 5.911817]]}, "structure_after_relaxing_A": {"symbols": ["O", "O", "O", "O", "O", "O", "O", "O", "O", "O", "O", "O", "Nb", "Nb", "Nb", "Nb", "Ag", "Ag", "Ag", "Ag"], "cell": [[5.524, 0.0, 0.0], [0.0, 5.524, 0.0], [0.0, 0.0, 7.897162]], "positions": [[1.153519, 1.605676, 7.697595], [3.915519, 1.156324, 0.199567], [1.608481, 4.367676, 7.697595], [4.370481, 3.918324, 0.199567], [0.277247, 0.056653, 1.974291], [2.484753, 2.818653, 1.974291], [1.153519, 1.605676, 4.148148], [3.915519, 1.156324, 3.749014], [1.608481, 4.367676, 4.148148], [4.370481, 3.918324, 3.749014], [5.246753, -0.056653, 5.922872], [3.039247, 2.705347, 5.922872], [0.0, 0.0, -0.0], [2.762, 2.762, -0.0], [0.0, 0.0, 3.948581], [2.762, 2.762, 3.948581], [2.760352, -0.04939, 1.974291], [0.001648, 2.71261, 1.974291], [2.763648, 0.04939, 5.922872], [-0.001648, 2.81139, 5.922872]]}}, {"material": "Ba₀.₅Ca₀.₅TiO₃", "is_an_ordered_model_of_an_alloy": true, "strains_along_the_cell_vectors_in_the_plane_percent": [-0.02, -0.02], "principal_strains_in_the_plane_percent": [-0.02, -0.02], "strain_along_the_growth_percent": 0.48, "mean_bonds_A": {"Ti–O": 1.962}, "mean_B_O_B_angles_degrees": {"in the plane": 173.9, "across the plane": 169.6}, "electronic_permittivity_r2scan": 5.84, "share_of_exact_exchange": 0.171, "orbitals_of_the_edges_r2scan": {"valence": {"O 2p": 0.991, "Ti 3d": 0.006}, "conduction": {"O 2p": 0.01, "Ti 3d": 0.99}}, "gap_eV": {"r²SCAN": 2.302, "HSE06": 3.372, "dielectric-dependent hybrid": 3.397, "that hybrid with spin–orbit coupling": 3.39}, "structure_before_relaxing_A": {"symbols": ["O", "O", "O", "O", "O", "O", "O", "O", "O", "O", "O", "O", "Ti", "Ti", "Ti", "Ti", "Ba", "Ca", "Ba", "Ca"], "cell": [[5.524, 0.0, 0.0], [0.0, 5.524, 0.0], [0.0, 0.0, 7.813849]], "positions": [[1.2429, 1.5191, -0.195359], [4.0049, 1.2429, 0.195359], [1.5191, 4.2811, -0.195359], [4.2811, 4.0049, 0.195359], [0.276181, 0.0, 1.953462], [2.485819, 2.762, 1.953462], [1.2429, 1.5191, 4.102284], [4.0049, 1.2429, 3.711565], [1.5191, 4.2811, 4.102284], [4.2811, 4.0049, 3.711565], [-0.276181, 0.0, 5.860386], [3.038181, 2.762, 5.860386], [0.0, 0.0, 0.0], [2.762, 2.762, 0.0], [0.0, 0.0, 3.906924], [2.762, 2.762, 3.906924], [2.762, 0.0, 1.953462], [0.0, 2.762, 1.953462], [2.762, 0.0, 5.860386], [0.0, 2.762, 5.860386]]}, "structure_after_relaxing_A": {"symbols": ["O", "O", "O", "O", "O", "O", "O", "O", "O", "O", "O", "O", "Ti", "Ti", "Ti", "Ti", "Ba", "Ca", "Ba", "Ca"], "cell": [[5.524, 0.0, 0.0], [0.0, 5.524, 0.0], [0.0, 0.0, 7.850358]], "positions": [[1.301508, 1.460501, 7.692224], [4.133908, 1.371909, 0.000315], [1.390092, 4.152091, 7.850043], [4.222492, 4.063499, 0.158134], [0.080587, 0.159489, 1.96259], [2.601993, 2.68169, 1.96259], [1.301508, 1.460501, 4.083313], [4.133908, 1.371909, 3.924864], [1.390092, 4.152091, 3.925494], [4.222492, 4.063499, 3.767045], [5.443413, -0.159489, 5.887769], [2.922007, 2.84231, 5.887769], [0.0, 0.0, 0.0], [2.762, 2.762, 0.0], [0.0, 0.0, 3.925179], [2.762, 2.762, 3.925179], [2.775679, -0.013759, 1.96259], [0.046606, 2.715303, 1.96259], [2.748321, 0.013759, 5.887769], [-0.046606, 2.808697, 5.887769]]}}], "superlattice": {"thicknesses_A": {"AgNbO₃": 21.7, "Ba₀.₅Ca₀.₅TiO₃": 25.5}, "atoms_held": [1, 3, 6, 8, 11, 14, 17, 20, 23, 26, 29, 31, 34, 36, 39, 42, 45, 48, 51, 53, 56, 59, 63, 66, 70, 73, 76, 79, 82, 85, 89, 92, 95, 98, 102, 105, 108, 111, 115, 118], "structure_before_relaxing_A": {"symbols": ["O", "O", "O", "O", "O", "O", "O", "O", "O", "O", "O", "O", "O", "O", "O", "O", "O", "O", "O", "O", "O", "O", "O", "O", "O", "O", "O", "O", "O", "O", "O", "O", "O", "Nb", "Nb", "Nb", "Nb", "Nb", "Nb", "Nb", "Nb", "Nb", "Nb", "Nb", "Ag", "Ag", "Ag", "Ag", "Ag", "Ag", "Ag", "Ag", "Ag", "Ag", "Ag", "O", "O", "O", "O", "O", "O", "O", "O", "O", "O", "O", "O", "O", "O", "O", "O", "O", "O", "O", "O", "O", "O", "O", "O", "O", "O", "O", "O", "O", "O", "O", "O", "O", "O", "O", "O", "O", "O", "O", "Ti", "Ti", "Ti", "Ti", "Ti", "Ti", "Ti", "Ti", "Ti", "Ti", "Ti", "Ti", "Ti", "Ba", "Ba", "Ba", "Ca", "Ca", "Ca", "Ba", "Ba", "Ba", "Ba", "Ca", "Ca", "Ca"], "cell": [[5.524, 0.0, 0.0], [0.0, 5.524, 0.0], [0.0, 0.0, 47.230859]], "positions": [[1.153519, 1.605676, 47.031292], [1.153519, 1.605676, 7.697595], [1.153519, 1.605676, 15.594757], [3.915519, 1.156324, 8.096729], [3.915519, 1.156324, 15.993891], [1.608481, 4.367676, 47.031292], [1.608481, 4.367676, 7.697595], [1.608481, 4.367676, 15.594757], [4.370481, 3.918324, 8.096729], [4.370481, 3.918324, 15.993891], [0.277247, 0.056653, 1.974291], [0.277247, 0.056653, 9.871453], [0.277247, 0.056653, 17.768615], [2.484753, 2.818653, 1.974291], [2.484753, 2.818653, 9.871453], [2.484753, 2.818653, 17.768615], [1.153519, 1.605676, 4.148148], [1.153519, 1.605676, 12.04531], [1.153519, 1.605676, 19.942472], [3.915519, 1.156324, 3.749014], [3.915519, 1.156324, 11.646176], [3.915519, 1.156324, 19.543338], [1.608481, 4.367676, 4.148148], [1.608481, 4.367676, 12.04531], [1.608481, 4.367676, 19.942472], [4.370481, 3.918324, 3.749014], [4.370481, 3.918324, 11.646176], [4.370481, 3.918324, 19.543338], [5.246753, 5.467347, 5.922872], [5.246753, 5.467347, 13.820034], [3.039247, 2.705347, 5.922872], [3.039247, 2.705347, 13.820034], [3.039247, 2.705347, 21.717196], [0.0, 0.0, -0.0], [0.0, 0.0, 7.897162], [0.0, 0.0, 15.794324], [2.762, 2.762, 7.897162], [2.762, 2.762, 15.794324], [0.0, 0.0, 3.948581], [0.0, 0.0, 11.845743], [0.0, 0.0, 19.742905], [2.762, 2.762, 3.948581], [2.762, 2.762, 11.845743], [2.762, 2.762, 19.742905], [2.760352, 5.47461, 1.974291], [2.760352, 5.47461, 9.871453], [2.760352, 5.47461, 17.768615], [0.001648, 2.71261, 1.974291], [0.001648, 2.71261, 9.871453], [0.001648, 2.71261, 17.768615], [2.763648, 0.04939, 5.922872], [2.763648, 0.04939, 13.820034], [5.522352, 2.81139, 5.922872], [5.522352, 2.81139, 13.820034], [5.522352, 2.81139, 21.717196], [1.301508, 1.460501, 23.521651], [1.301508, 1.460501, 31.372009], [1.301508, 1.460501, 39.222367], [4.133908, 1.371909, 23.6801], [4.133908, 1.371909, 31.530458], [4.133908, 1.371909, 39.380816], [4.133908, 1.371909, 0.000315], [1.390092, 4.152091, 23.67947], [1.390092, 4.152091, 31.529828], [1.390092, 4.152091, 39.380186], [4.222492, 4.063499, 23.837919], [4.222492, 4.063499, 31.688277], [4.222492, 4.063499, 39.538635], [4.222492, 4.063499, 0.158134], [0.080587, 0.159489, 25.642375], [0.080587, 0.159489, 33.492733], [0.080587, 0.159489, 41.343091], [2.601993, 2.68169, 25.642375], [2.601993, 2.68169, 33.492733], [2.601993, 2.68169, 41.343091], [1.301508, 1.460501, 27.763098], [1.301508, 1.460501, 35.613456], [1.301508, 1.460501, 43.463814], [4.133908, 1.371909, 27.604649], [4.133908, 1.371909, 35.455007], [4.133908, 1.371909, 43.305365], [1.390092, 4.152091, 27.605279], [1.390092, 4.152091, 35.455637], [1.390092, 4.152091, 43.305995], [4.222492, 4.063499, 27.44683], [4.222492, 4.063499, 35.297188], [4.222492, 4.063499, 43.147546], [5.443413, 5.364511, 21.717196], [5.443413, 5.364511, 29.567554], [5.443413, 5.364511, 37.417912], [5.443413, 5.364511, 45.26827], [2.922007, 2.84231, 29.567554], [2.922007, 2.84231, 37.417912], [2.922007, 2.84231, 45.26827], [0.0, 0.0, 23.679785], [0.0, 0.0, 31.530143], [0.0, 0.0, 39.380501], [2.762, 2.762, 23.679785], [2.762, 2.762, 31.530143], [2.762, 2.762, 39.380501], [2.762, 2.762, -0.0], [0.0, 0.0, 27.604964], [0.0, 0.0, 35.455322], [0.0, 0.0, 43.30568], [2.762, 2.762, 27.604964], [2.762, 2.762, 35.455322], [2.762, 2.762, 43.30568], [2.775679, 5.510241, 25.642375], [2.775679, 5.510241, 33.492733], [2.775679, 5.510241, 41.343091], [0.046606, 2.715303, 25.642375], [0.046606, 2.715303, 33.492733], [0.046606, 2.715303, 41.343091], [2.748321, 0.013759, 21.717196], [2.748321, 0.013759, 29.567554], [2.748321, 0.013759, 37.417912], [2.748321, 0.013759, 45.26827], [5.477394, 2.808697, 29.567554], [5.477394, 2.808697, 37.417912], [5.477394, 2.808697, 45.26827]]}, "structure_after_relaxing_A": {"symbols": ["O", "O", "O", "O", "O", "O", "O", "O", "O", "O", "O", "O", "O", "O", "O", "O", "O", "O", "O", "O", "O", "O", "O", "O", "O", "O", "O", "O", "O", "O", "O", "O", "O", "Nb", "Nb", "Nb", "Nb", "Nb", "Nb", "Nb", "Nb", "Nb", "Nb", "Nb", "Ag", "Ag", "Ag", "Ag", "Ag", "Ag", "Ag", "Ag", "Ag", "Ag", "Ag", "O", "O", "O", "O", "O", "O", "O", "O", "O", "O", "O", "O", "O", "O", "O", "O", "O", "O", "O", "O", "O", "O", "O", "O", "O", "O", "O", "O", "O", "O", "O", "O", "O", "O", "O", "O", "O", "O", "O", "Ti", "Ti", "Ti", "Ti", "Ti", "Ti", "Ti", "Ti", "Ti", "Ti", "Ti", "Ti", "Ti", "Ba", "Ba", "Ba", "Ca", "Ca", "Ca", "Ba", "Ba", "Ba", "Ba", "Ca", "Ca", "Ca"], "cell": [[5.524, 0.0, 0.0], [0.0, 5.524, 0.0], [0.0, 0.0, 47.230859]], "positions": [[1.447006, 1.363787, 47.06241], [1.153519, 1.605676, 7.697595], [1.130585, 1.635086, 15.571614], [3.915519, 1.156324, 8.096729], [3.880299, 1.095439, 15.934588], [1.167281, 4.008302, 46.964118], [1.608481, 4.367676, 7.697595], [1.620269, 4.369688, 15.626903], [4.370481, 3.918324, 8.096729], [4.392291, 3.889177, 16.00807], [0.308327, 0.043501, 1.996413], [0.277247, 0.056653, 9.871453], [0.204581, 0.125119, 17.742823], [2.494249, 2.78751, 1.981787], [2.484753, 2.818653, 9.871453], [2.507352, 2.722243, 17.745078], [1.133109, 1.603934, 4.160824], [1.153519, 1.605676, 12.04531], [1.159058, 1.604996, 19.961697], [3.902239, 1.123913, 3.742239], [3.915519, 1.156324, 11.646176], [3.885197, 1.128648, 19.614488], [1.630345, 4.395929, 4.14691], [1.608481, 4.367676, 12.04531], [1.589755, 4.360338, 19.737095], [4.403018, 3.863991, 3.74307], [4.370481, 3.918324, 11.646176], [4.349863, 3.938227, 19.575041], [5.238389, 5.455116, 5.925595], [5.246753, 5.467347, 13.820034], [3.03459, 2.697392, 5.923666], [3.039247, 2.705347, 13.820034], [2.906391, 2.817359, 21.683758], [-0.012069, -0.072397, 0.092223], [0.0, 0.0, 7.897162], [0.144272, 0.037514, 15.758482], [2.762, 2.762, 7.897162], [2.917488, 2.72556, 15.808721], [-0.162171, -0.048414, 3.970724], [0.0, 0.0, 11.845743], [0.042485, 0.096144, 19.721347], [2.595994, 2.782261, 3.941139], [2.762, 2.762, 11.845743], [2.823753, 2.825505, 19.718711], [2.727341, 5.541788, 1.93449], [2.760352, 5.47461, 9.871453], [2.798885, 5.448829, 17.7302], [-0.042366, 2.705337, 1.906717], [0.001648, 2.71261, 9.871453], [0.085238, 2.800793, 17.781476], [2.706908, 0.089954, 5.930387], [2.763648, 0.04939, 13.820034], [5.463095, 2.761399, 5.934321], [5.522352, 2.81139, 13.820034], [5.529902, 2.782461, 21.927025], [1.365631, 1.447712, 23.648523], [1.301508, 1.460501, 31.372009], [1.287036, 1.501725, 39.224922], [4.151204, 1.431866, 23.77879], [4.133908, 1.371909, 31.530458], [4.128558, 1.387678, 39.407446], [4.259789, 1.607966, 0.049266], [1.381831, 4.184191, 23.753491], [1.390092, 4.152091, 31.529828], [1.408953, 4.195882, 39.358415], [4.168807, 4.158872, 23.872364], [4.222492, 4.063499, 31.688277], [4.239689, 4.078221, 39.532913], [3.934268, 4.375816, 0.183285], [0.070393, 0.162292, 25.672466], [0.080587, 0.159489, 33.492733], [0.097365, 0.156388, 41.344644], [2.661109, 2.717698, 25.677591], [2.601993, 2.68169, 33.492733], [2.58124, 2.731108, 41.333615], [1.335864, 1.472257, 27.772211], [1.301508, 1.460501, 35.613456], [1.340714, 1.480347, 43.433648], [4.173249, 1.396361, 27.632602], [4.133908, 1.371909, 35.455007], [4.172604, 1.461059, 43.215135], [1.417513, 4.167238, 27.64668], [1.390092, 4.152091, 35.455637], [1.357213, 4.170834, 43.371525], [4.250149, 4.08026, 27.489067], [4.222492, 4.063499, 35.297188], [4.190051, 4.150257, 43.176988], [5.444205, 5.430793, 21.694308], [5.448458, 5.389042, 29.581783], [5.443413, 5.364511, 37.417912], [5.387807, 5.625822, 45.267557], [2.940838, 2.842626, 29.581297], [2.922007, 2.84231, 37.417912], [2.99037, 2.810418, 45.267982], [-0.007169, -0.073547, 23.738958], [0.0, 0.0, 31.530143], [-0.009763, -0.064492, 39.374627], [2.752799, 2.709594, 23.746579], [2.762, 2.762, 31.530143], [2.739592, 2.720607, 39.391649], [2.738722, 2.693149, 0.063758], [-0.048245, -0.037419, 27.630799], [0.0, 0.0, 35.455322], [-0.006541, -0.074655, 43.28297], [2.702168, 2.746025, 27.640791], [2.762, 2.762, 35.455322], [2.763734, 2.704941, 43.334663], [2.752857, 5.510936, 25.696997], [2.775679, 5.510241, 33.492733], [2.768195, 5.499616, 41.341135], [-0.043529, 2.638968, 25.635844], [0.046606, 2.715303, 33.492733], [0.023451, 2.615051, 41.31554], [2.759147, 0.027622, 21.824085], [2.742191, 0.009585, 29.586818], [2.748321, 0.013759, 37.417912], [2.745277, -0.026898, 45.245584], [5.433001, 2.771034, 29.575589], [5.477394, 2.808697, 37.417912], [5.478777, 2.58118, 45.208853]]}}, "run_times": ["r²SCAN relaxation of a strained layer in the DFT code, 4 runs (20 atoms): 22 to 90 s each on 16 vCPUs (AMD EPYC, Intel Xeon).", "r²SCAN bands and permittivity of a strained layer in the DFT code, 2 runs (20 atoms): 57 to 137 s each on 16 vCPUs (AMD EPYC).", "r²SCAN, HSE06, dielectric-dependent hybrid and spin–orbit levels of a strained layer in the DFT code, 2 runs (20 atoms): 123 to 160 s each on 16 vCPUs (AMD EPYC, Intel Xeon).", "r²SCAN relaxation of the superlattice (120 atoms): 716 s on 16 vCPUs (Intel Xeon)."]}